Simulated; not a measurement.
{"formula": "ZrNb6Sn6", "space_group": "P6/mmm", "property": "electric field gradients and quadrupole couplings", "method": {"name": "r²SCAN", "program": "dft", "known_error": "In our tests on 74 crystals, 83 quadrupole couplings of various elements lay typically 10% from the measured ones, and within 25% four times in five, though small ones can be far off."}, "notes": ["The gradients are for atoms at rest. Vzz is the tensor's principal value of largest size. A coupling is the size of eQVzz/h, for the isotope's tabulated quadrupole moment Q (Stone, IAEA, INDC(NDS)-0833, 2021). A site's number counts its element's sites in the structure's order.", "Spin–orbit coupling is left out, which can move the gradients at and beside Sn. In our tests it moved some heavy elements' by next to nothing, and Bi's in Bi₂Se₃ by over half."], "caution": "Some of these results are doubtful; see the notes after them.", "values": {"sites": {"Zr": {"Vzz_1e21_V_per_m2": -4.34, "asymmetry": 0.0, "isotope": "91Zr", "quadrupole_coupling_size_MHz": 18.5, "highest_NQR_line_MHz": 5.54}, "Nb": {"Vzz_1e21_V_per_m2": -12.3, "asymmetry": 0.81, "Vzz_axis": "at right angles to c", "isotope": "93Nb", "quadrupole_coupling_size_MHz": 95.5, "highest_NQR_line_MHz": 15.0}, "Sn1": {"Vzz_1e21_V_per_m2": -21.6, "asymmetry": 0.0}, "Sn2": {"Vzz_1e21_V_per_m2": -25.3, "asymmetry": 0.0}, "Sn3": {"Vzz_1e21_V_per_m2": 19.0, "asymmetry": 0.0}}}, "structure": {"cell": {"a": 5.735, "c": 9.599}, "sites": [["Zr", "1a", 0, 0, 0], ["Nb", "6i", 0.5, 0, 0.2483], ["Sn", "2c", "1/3", "2/3", 0], ["Sn", "2d", "1/3", "2/3", 0.5], ["Sn", "2e", 0, 0, 0.3177]], "relaxed_in": "r²SCAN", "starting_structure": "a guess, made by putting other elements into another crystal's structure, and relaxing or resizing it with learned potentials"}, "ground_state": {"method": "r²SCAN", "program": "dft", "energy_above_hull_meV_per_atom": 0, "magnetic_order": "none"}, "notes_on_the_results": {"notes": ["By Löwdin's projections, Nb's d orbitals hold 4.41 electrons, and dxy + dx²−y² − (dxz + dyz)/2 − dz² is −0.22, with z along the axis of Vzz. These counts move charge from anions to cations, so they compare only between sites with like neighbours, and to about 0.03 electron. A positive imbalance makes Vzz more positive, but uneven p orbitals, which aren't counted, often outweigh it.", "At Zr, Sn1, Sn2 and Sn3, a coarser mesh of k-points may change the gradient by up to a quarter, or by 0.04 × 10²¹ V/m² where it is small.", "Where the asymmetry is near 1, Vzz's sign and axis say little."]}, "run_times": {"this_property": ["r²SCAN single point with electric field gradients (13 atoms, 847 k-points): 10 s on 16 vCPUs (AMD EPYC).", "r²SCAN single point with electric field gradients (13 atoms, 486 k-points): 25 s on 4 vCPUs (AMD EPYC).", "r²SCAN single point (13 atoms, 486 k-points): 34 s on 4 vCPUs (AMD EPYC).", "Together these used 6.6 vCPU-minutes."]}}